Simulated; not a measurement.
{"formula": "Na2CeI6", "space_group": "R-3", "property": "refractive index and optical absorption", "method": {"name": "r²SCAN+rVV10 by independent particles, moved to HSE06's gap, without excitons, local fields, phonons or spin–orbit coupling", "program": "dft", "known_error": "In our tests on 54 crystals with direct gaps over 1.2 eV, it missed the refractive index measured below the gap by 3% on average, while Abbe numbers were about a quarter too high, and absorption near the edge was often only half the measured."}, "notes": ["Local fields would lower the index and the absorption most for light polarised perpendicular to its layers. In our tests on four layered semiconductors, that index less the one within the layers was 0.2 to 0.6 too high, so a large birefringence may be half the real one, and a small one many times too small or of the wrong sign. If p, d or f levels of I form a band edge, spin–orbit coupling mixes them, which can brighten a weak or forbidden transition, though not one that parity forbids. r²SCAN+rVV10 misplaces the f levels of Ce, so the transitions from or to them are unreliable.", "The onsets share the error of HSE06's gap. In our three tests on gaps that end in an empty f level, HSE06 without spin–orbit coupling lay 0 to 1.1 eV above the measured optical gap.", "The remaining notes are on the crystal's structure and ground state.", "r²SCAN leaves the 4f electron of trivalent Ce at the Fermi level, which can make an insulator a metal. A partly filled 4f shell has several states in r²SCAN, and a calculation can end in one that is up to 0.1 eV per atom above the lowest.", "With spin–orbit coupling a gap in r²SCAN+rVV10 is usually too narrow, so it needn't be nearer the real one than the gap without."], "caution": "Some of these results are doubtful; see the notes after them.", "structure": {"cell": {"a": 7.708, "c": 20.717}, "sites": [["Na", "6c", 0, 0, 0.3309], ["Ce", "3a", 0, 0, 0], ["I", "18f", -0.0054, 0.3155, 0.9141]], "relaxed_in": "r²SCAN+rVV10", "starting_structure": "a calculated one, made by putting other elements into a structure from the Materials Project or the Crystallography Open Database and relaxing it with the learned potential PET-OMat"}, "values": {"refractive_index_at_long_wavelengths": 2.12, "electronic_permittivity": 4.48, "refractive_index_at_589_nm": 2.48, "refractive_index_at_589_nm_by_polarisation": {"across c": 2.47, "along c": 2.51}, "birefringence_at_long_wavelengths": 0.022, "birefringence_at_589_nm": 0.047, "abbe_number": null, "onset_of_direct_absorption_at_1_per_μm_eV": 2.27, "onset_above_band_gap_eV": 0.36, "onset_of_direct_absorption_at_10_per_μm_eV": 2.36, "direct_absorption_at_589_nm_per_μm": 0.018, "efficiency_of_an_ideal_solar_cell_0.5_μm_thick_by_direct_absorption_percent": 14.5}, "ground_state": {"method": "r²SCAN+rVV10", "program": "dft", "energy_above_hull_meV_per_atom": 26, "magnetic_order": "none"}, "notes_on_the_results": {"notes": ["Every transition is moved up by 1.02 eV, which makes the least direct gap 2.05 eV, as in HSE06. The band gap in HSE06 is 1.92 eV, and without phonons nothing is absorbed between the two.", "The transition across r²SCAN+rVV10's least direct gap, at Γ, is forbidden or nearly so: its Kane energy 2|p|²/m is under 0.01 eV. No transition at that point up to 3.0 eV higher has a mean Kane energy of 1 eV.", "The polarisations' onsets lie close together: their spread, from where one reaches 1 per μm to where all do, is 0.02 eV.", "Up to 9 eV, the mean ε₂, smoothed by 0.1 eV, has peaks of 4.6 at 2.6 eV, 4.4 at 5.5 eV, 5.9 at 7.6 eV and 5.8 at 8.3 eV.", "Light of 589 nm lies above the direct gap, so the index there is the real part of a complex one, which we haven't tested and which can change fast with the wavelength. The mean index rises by 0.2832 from 656 to 486 nm, for an Abbe number of 5.2, which doesn't count, since the crystal absorbs at or near those wavelengths.", "Sunlight (AM1.5G) offers 16.6 mA/cm² above the band gap of 1.92 eV, of which a film 500 nm thick on a mirror, with no reflection at its front, absorbs 9.8 by direct transitions. With only the radiative loss of a perfect absorber with that gap, a film's efficiency would be 14.5%.", "Spin–orbit coupling, which is left out, narrows the least direct gap by 0.25 eV, and may move the onsets by as much. The absorption at 589 nm could then be much stronger.", "The remaining notes are on the crystal's structure and ground state.", "At its size, the gap in r²SCAN+rVV10 is typically 20 to 40% too narrow, by our tests, and can be under half the real one.", "Its Ce comes out tetravalent, with no moment, which is doubtful in a compound without N, O, F or Cl: in our tests Ce was trivalent in all 30 such compounds that had a gap and a measured structure, though most of their formulas ask for that. So the real crystal, if it exists, may have moments on Ce, and then a narrower gap or none, whatever the method's usual error."]}, "run_times": {"this_property": ["HSE06 single point with band energies (9 atoms, 50 k-points, bands at 5 k-points): 2.4 min on 16 vCPUs (AMD EPYC).", "r²SCAN+rVV10 single point with independent-particle optics (9 atoms, 4×4×4 k-mesh, 138 bands, k·p interpolation between the k-points): 1.9 min on 4 vCPUs (Intel Xeon).", "r²SCAN+rVV10 single point with independent-particle optics (9 atoms, 4×4×4 k-mesh, 1 k-point for the optics, 29 empty bands): 2.2 min on 4 vCPUs (Intel Xeon).", "Together these used 55 vCPU-minutes."]}}